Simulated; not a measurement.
{"material": "amorphous Sn₆₀Mg₂₄Ge₁₆ oxide", "nominal_atomic_percent": {"Ge": 5.8, "Mg": 8.7, "O": 63.77, "Sn": 21.74}, "how_its_cells_were_made": "The learned potential PET-MAD-S 1.6 cooled 6 melts of about 101 atoms (starting temperature 2900 to 3500 K) at 64 to 77 K/ps, with its pressure corrected to DFT's, to 45% of their starting temperature, and then to 300 K in a few ps. VASP, in r²SCAN+rVV10 without spin, then relaxed each glass's atoms and volume at 0 K. Springs kept the hot anions from pairing. So fast a quench leaves more disorder than a real glass has, and the composition may really crystallise or unmix.", "cell": "Number 5 of 6. One cell's values scatter about the glass's.", "atoms_in_the_cell": {"Ge": 5, "Mg": 9, "O": 63, "Sn": 22}, "structure": {"method": "A learned potential's quench, last relaxed in r²SCAN+rVV10 by our DFT code.", "cubic_cell_side_angstrom": 10.724, "positions_angstrom": {"Ge": [[1.09, 5.61, 0.49], [0.35, 6.57, 5.55], [5.19, 8.32, 3.21], [3.15, 1.03, 7.65], [9.86, 10.21, 8.93]], "Mg": [[8.85, 4.16, 1.86], [3.19, 6.07, 3.21], [9.82, 6.92, 8.71], [5.59, 2.79, 7.95], [5.63, 6.2, 1.18], [3.38, 3.44, 1.38], [10.64, 9.29, 4.17], [4.88, 0.45, 3.75], [1.48, 8.8, 7.88]], "O": [[1.08, 9.58, 2.6], [1.29, 3.21, 5.29], [2.96, 10.05, 7.32], [2.76, 4.6, 7.13], [5.0, 2.35, 4.2], [10.19, 6.25, 10.61], [10.54, 0.21, 10.48], [4.91, 2.13, 0.87], [3.07, 0.09, 4.71], [10.66, 3.33, 9.42], [9.59, 3.32, 3.65], [6.48, 7.08, 3.25], [0.4, 6.16, 7.34], [8.88, 9.97, 3.53], [4.13, 4.88, 4.65], [4.45, 7.65, 1.66], [1.45, 8.13, 5.89], [8.85, 2.68, 0.26], [7.72, 1.2, 2.37], [4.83, 9.61, 10.36], [7.61, 7.37, 6.09], [1.87, 5.06, 9.7], [7.31, 5.67, 0.31], [0.34, 0.52, 4.71], [0.02, 10.14, 7.36], [4.63, 6.25, 10.08], [4.11, 1.36, 9.07], [9.93, 7.66, 4.73], [9.51, 8.79, 1.27], [5.93, 9.85, 2.68], [8.55, 9.02, 9.0], [4.32, 7.45, 6.67], [8.56, 5.24, 8.59], [1.32, 5.79, 4.26], [9.23, 1.14, 8.34], [6.72, 3.21, 9.62], [7.25, 0.23, 0.06], [2.46, 2.69, 3.14], [8.94, 6.03, 2.58], [6.16, 10.08, 7.75], [2.14, 5.06, 1.86], [7.18, 4.74, 4.69], [7.43, 3.14, 7.18], [5.31, 4.82, 7.9], [0.06, 4.09, 1.37], [1.56, 1.85, 7.66], [8.81, 1.6, 5.48], [1.71, 7.35, 0.75], [5.32, 9.32, 5.05], [2.75, 7.63, 8.82], [7.09, 8.32, 0.68], [3.57, 0.24, 2.16], [4.15, 2.09, 6.66], [2.39, 9.8, 10.59], [10.12, 3.3, 7.03], [0.16, 1.42, 2.23], [2.19, 2.09, 0.37], [9.57, 5.37, 5.36], [7.02, 3.65, 2.11], [4.61, 4.86, 2.08], [0.19, 8.65, 9.38], [3.59, 7.87, 3.9], [6.43, 7.51, 8.62]], "Sn": [[3.29, 3.19, 5.22], [1.89, 0.63, 3.16], [3.29, 8.95, 5.56], [3.74, 6.06, 8.13], [6.66, 5.56, 9.13], [6.65, 9.4, 9.56], [9.35, 1.22, 3.58], [7.75, 9.94, 1.83], [6.13, 8.4, 6.73], [0.67, 9.16, 0.64], [8.65, 7.03, 0.91], [3.71, 0.62, 0.2], [5.69, 4.08, 3.53], [1.03, 4.19, 7.97], [8.68, 3.11, 8.82], [10.57, 1.28, 6.61], [8.18, 6.59, 4.4], [3.54, 8.03, 10.63], [8.6, 3.65, 5.65], [0.19, 2.18, 0.34], [0.84, 3.99, 3.38], [6.88, 2.2, 0.71]]}}, "density": {"method": "The volume that VASP's r²SCAN+rVV10 gave after the learned potential's quench.", "known_error": "It was 4% from the measured density (root mean square) in 45 oxide glasses and dense films.", "g_per_cm3": 5.66}, "thermal_conductivity": {"method": "Calculated by the harmonic theory of Allen and Feldman, in r²SCAN+rVV10 without spin, by our plane-wave PAW DFT code. That relaxed the cell's atoms again at its volume, to 0.003 eV/Å, and found its force constants by perturbation theory, at 500 eV and Γ. They were interpolated to 4×4×4 wavevectors, with the long-ranged forces of the Born charges. A mode's diffusivity sums its couplings to the others by the heat flux, and we gave that sum's delta function a Gaussian's standard deviation of 1.2 meV, which is four spacings of the lower half of the modes. The modes have Bose–Einstein statistics, and the structure is frozen at every temperature. Anharmonicity, the long free paths of sound waves, any electrons' heat and a film's interfaces are left out.", "known_error": "It usually reads low, and it failed its check on films. For about 55 bulk oxide glasses at room temperature, it gave a median 0.8 of the measured value, and 0.65 to 1.1 for eight in ten. About a quarter of those were measured as diffusivities, which we multiplied by our own heat capacities. For 19 oxide and nitride films the median was 0.8 too, but that range was 0.5 to 1.6, and it predicted the changes between one laboratory's films no better than assuming none. In–Zn and In–Ga–Zn oxides read 0.45 to 0.75, and no oxide of Hf or Zr could be checked. Other temperatures are nearly unchecked, and the cold values can be much lower still, as Si₃N₄'s was at 100 K.", "at_300_k_w_per_m_k": 0.835, "along_x_y_and_z_at_300_k_w_per_m_k": [0.897, 0.762, 0.846], "by_temperature_w_per_m_k": {"100 K": 0.426, "150 K": 0.588, "200 K": 0.701, "250 K": 0.779, "300 K": 0.835, "400 K": 0.903, "500 K": 0.941, "600 K": 0.964}}, "dielectric_response": {"method": "Perturbation theory in r²SCAN+rVV10 by our DFT code, on a shifted 2×2×2 mesh, with the ions' part from the harmonic modes at Γ. One soft mode can dominate that part in a cell.", "known_error": "These weren't themselves checked against measurements. In 356 oxide cells both constants were a median 2% above those of a method in VASP, whose static constant erred by about 25% against measured oxides. That one was 1.6 to 1.8 times too high for five of nine films with much La or Zr, and only 0.4 to 0.6 of the four highest measured constants, those of Nb₂O₅, SrTa₂O₆, LaLuO₃ and a bismuth borate.", "electronic_dielectric_constant": 3.8, "static_dielectric_constant": 12.4, "mean_born_charges_e": {"Ge": 3.67, "Mg": 2.16, "O": -1.99, "Sn": 3.99}}, "run_times": ["r²SCAN+rVV10 relaxation, perturbation theory with a field and Allen–Feldman sums in our DFT code (99 atoms): 546 s on 16 vCPUs (AMD EPYC)."]}